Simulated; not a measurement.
{"formula": "LaYNiCu", "space_group": "Amm2", "property": "relaxed structure and formation energy", "method": {"name": "r²SCAN", "program": "dft", "known_error": "On alloys and other crystals with few anions or none in our tests, it missed measured formation enthalpies by 0.05 eV per atom and volumes by 1.5% on average. Its competing phases and elements may have used any of our builds. Put on one zero, their energies agreed within 0.13 meV per atom in nine of ten, but about one magnetic run in fifty ended in another state."}, "notes": ["A learned potential took the relaxation's first steps, and DFT finished it. No distortion of lower symmetry was looked for, except any that an order of spins or orbitals brings, so the crystal may be unstable against one.", "The hull is built from a list of measured and predicted phases of these elements, in the same method. Most of those were relaxed by a learned potential and then loosely by DFT, which in a few left the potential's cell as it was.", "In our tests the cohesive energies of 22 transition metals missed by 0.4 eV per atom on average, and a compound carries its elements' errors in proportion.", "The states at the Fermi level are averaged over about 0.1 eV.", "Our list of phases has no other structure of this formula, so none was compared."], "values": {"formation_energy_eV_per_atom": -0.245, "energy_above_hull_meV_per_atom": 24, "cohesive_energy_eV_per_atom": 4.39, "band_gap_eV": 0.0, "states_at_fermi_level_per_eV_per_atom": 0.88, "unenhanced_sommerfeld_coefficient_mJ_per_K2_per_mol_of_atoms": 2.08, "density_g_per_cm3": 6.5, "volume_Å3_per_atom": 22.34, "magnetic_order": "none", "dimensions_of_bonding": 3, "is_polar": true, "nearest_neighbours_Å": {"Ni–Cu": 2.64, "Y–Ni": 2.86, "La–Cu": 2.95}, "neighbours": {"La": "3 Cu (2 at 2.95 and 1 at 3.10 Å), 4 Ni at 3.01 Å, 6 Y (2 at 3.64 and 4 at 3.79 Å) and 2 La at 3.81 Å", "Y": "3 Ni (2 at 2.86 and 1 at 3.22 Å), 4 Cu at 2.98 Å and 6 La (2 at 3.64 and 4 at 3.79 Å)", "Ni": "2 Cu at 2.64 Å, 3 Y (2 at 2.86 and 1 at 3.22 Å) and 4 La at 3.01 Å", "Cu": "2 Ni at 2.64 Å (112° apart), 3 La (2 at 2.95 and 1 at 3.10 Å) and 4 Y at 2.98 Å"}, "shortest_distances_of_other_pairs_Å": {"Y–Y": 3.81, "Ni–Ni": 3.81, "Cu–Cu": 3.81}, "lowest_mixture_of_other_formulas": [{"formula": "YNi", "space_group": "Pnma", "share_of_atoms": 0.318, "formation_energy_eV_per_atom": -0.374, "structure_is_from": "the Materials Project"}, {"formula": "LaCu2", "space_group": "P6/mmm", "share_of_atoms": 0.273, "formation_energy_eV_per_atom": -0.195, "structure_is_from": "the Materials Project"}, {"formula": "La7Ni3", "space_group": "P6_3mc", "share_of_atoms": 0.227, "formation_energy_eV_per_atom": -0.2, "structure_is_from": "the Materials Project"}, {"formula": "Y4NiCu3", "space_group": "Pm", "share_of_atoms": 0.182, "formation_energy_eV_per_atom": -0.282, "structure_is_by_analogy": true}], "energy_above_that_mixture_meV_per_atom": 24}, "structure": {"cell": {"a": 4.382, "b": 3.813, "c": 10.698}, "sites": [["La", "2a", 0, 0, 0], ["Y", "2b", 0.5, 0, 0.272], ["Ni", "2b", 0.5, 0, 0.5732], ["Cu", "2a", 0, 0, 0.7105]], "relaxed_in": "r²SCAN", "before_relaxation": {"source": "a calculated one from the Alexandria database", "space_group": "Amm2", "cell": {"a": 4.413, "b": 3.807, "c": 10.765}, "sites": [["La", "2a", 0, 0, 0], ["Y", "2b", 0.5, 0, 0.2733], ["Ni", "2b", 0.5, 0, 0.5726], ["Cu", "2a", 0, 0, 0.7123]]}}, "notes_on_the_results": {"notes": ["The formation energy is relative to double hcp La, hcp Y (ferromagnetic in r²SCAN, unlike the real metal; the moments lower that metal by about 40 meV per Y atom), ferromagnetic fcc Ni and fcc Cu.", "No lower state came from starting with parallel or opposed spins."]}, "run_times": {"relaxation_and_ground_state": ["The learned potential PET-OMat, first guess at the structure, which DFT may not use (4 atoms): 10 s on 4 vCPUs (AMD EPYC).", "r²SCAN single point, 9 runs: from 9 s (4 atoms, 420 k-points, light settings) to 41 s (8 atoms, 210 k-points, spin-polarised, light settings) on 4 vCPUs (AMD EPYC), summing to 3.0 min.", "r²SCAN relaxation (4 atoms, 480 k-points, 5 steps): 18 s on 4 vCPUs (AMD EPYC).", "r²SCAN relaxation (4 atoms, 2,352 k-points, 5 steps): 24 s on 16 vCPUs (AMD EPYC).", "r²SCAN single point with band energies (4 atoms, 480 k-points, bands at 369 k-points): 31 s on 4 vCPUs (AMD EPYC).", "Together these used 22 vCPU-minutes."]}}